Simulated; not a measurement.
{"material": "Ba₀.₅Ca₀.₅Zr₀.₅Ti₀.₅O₃/PbTiO₃ on Ba₀.₅Ca₀.₅Zr₀.₅Ti₀.₅O₃(001)", "family": "junctions of perovskite oxides", "design": {"substrate": "Ba0.5Ca0.5Zr0.5Ti0.5O3", "face": "001", "first": "Ba0.5Ca0.5Zr0.5Ti0.5O3", "second": "PbTiO3"}, "junction": "Ba₀.₅Ca₀.₅Zr₀.₅Ti₀.₅O₃/PbTiO₃ on Ba₀.₅Ca₀.₅Zr₀.₅Ti₀.₅O₃(001)", "structure": "perovskite", "substrate": "Ba₀.₅Ca₀.₅Zr₀.₅Ti₀.₅O₃", "face": "(001)", "method": {"program": "dft", "version": "0.2.0 for most permittivities and relaxations of superlattices", "settings": "PAW at 520 eV. Each layer is relaxed in r²SCAN as a strained bulk crystal. Its band edges are those of a dielectric-dependent hybrid, which is PBE0 with its share of exact exchange set once to the inverse of the layer's electronic permittivity in r²SCAN. r²SCAN adds the shifts from a finer k-mesh and from spin–orbit coupling. The potentials at the atoms of an r²SCAN superlattice line up the two layers, whose middles are held while the interfaces relax, and the barriers are the mean of its two interfaces'."}, "check_against_measurements": {"summary": "The barrier for holes was compared with five measured junctions (Schafranek et al., 2011; Treske et al., 2015; Baniecki et al., 2017; Kim et al., 2019; Hoffmann et al., 2026), which are too few for a verdict. Two of the five are photoemission values that their authors think 0.3 and 0.4 eV too small, and two more junctions were left out since laboratories disagree. Its mean error was 0.58 eV in a value, more than the measured values' mean size of 0.34 eV, and 0.43 eV in a change between two junctions, which beats predicting no change (0.73 eV) only through one of the five. Two barriers calculated as 1.1 eV were measured as 0.16 and 0.30 eV, and one calculated as −0.54 eV as 0.15 eV. HSE06, which hadn't been chosen beforehand, did better on the same five, with 0.37 eV in a value and 0.16 eV in a change. The barrier for electrons did worse than predicting no change, with a mean error of 1.2 eV on six junctions, whose values were derived from valence offsets and gaps, or from tunnelling fits that their authors call underestimates (Kim et al., 2017 and 2019; Cho et al., 2021). Alloys and the gaps are unchecked.", "properties": {"barrier for holes": {"bar": "missed, with too few cases, an error in a change of 0.43 eV, against a bar of 0.35 and 0.73 for predicting no change, and an error in a value of 0.58 eV, against a bar of 0.17", "least_change_taken_as_resolved": "0.75 eV"}}, "failed": {"barrier for electrons": "an error in a change of 0.83 eV, against a bar of 0.13 and 0.27 for predicting no change"}}, "warnings": "An alloy is one small ordered cell, the interfaces are undoped, and the atoms don't vibrate. Whether a layer could be grown, or would relax its strain, separate or take another structure, is untested. Each bulk layer keeps a centre of inversion, so a ferroelectric is calculated unpolarised. The superlattice's free planes can polarise. In five junctions with a titanate, barring their moves in the plane changed the r²SCAN line-up by up to 0.05 eV. Relaxed in the DFT code's r²SCAN, eleven alloys' lattice constants lay from 0.1% below to 0.8% above the interpolated ones, so an alloy's strains can be out by that much. Two B cations in equal amounts are in rock-salt order, whose gap may be far from a random alloy's. The layers share an AO plane at one interface and a BO₂ plane at the other, and the barriers are the mean of the two. Those planes leave no charge even where the cations' valences differ, so any electron gas is left out.", "definitions": "The barrier for electrons is the second layer's conduction edge less the first's, and that for holes is the first's valence edge less the second's. Of the four methods, the last is the result, and the only one that the check against measurements speaks of. The substrate only sets the lattice in the plane. Strain is positive under tension, against a lattice that in an alloy is interpolated linearly between calculated ones.", "barriers_from_the_first_layer_into_the_second_eV": {"r²SCAN": {"electrons": -0.592, "holes": -0.735}, "HSE06": {"electrons": -0.543, "holes": -1.046}, "dielectric-dependent hybrid": {"electrons": -0.771, "holes": -1.28}, "that hybrid with spin–orbit coupling": {"electrons": -0.803, "holes": -1.272}}, "calculated_alignment": "straddling (type I)", "layers": [{"material": "Ba₀.₅Ca₀.₅Zr₀.₅Ti₀.₅O₃", "is_an_ordered_model_of_an_alloy": true, "strains_along_the_cell_vectors_in_the_plane_percent": [0.0, 0.0], "principal_strains_in_the_plane_percent": [0.0, 0.0], "strain_along_the_growth_percent": 0.67, "mean_bonds_A": {"Zr–O": 2.094, "Ti–O": 1.975}, "mean_B_O_B_angles_degrees": {"in the plane": 163.3, "across the plane": 160.5}, "electronic_permittivity_r2scan": 5.01, "share_of_exact_exchange": 0.199, "orbitals_of_the_edges_r2scan": {"valence": {"O 2p": 0.995}, "conduction": {"O 2p": 0.035, "Zr 4d": 0.301, "Ti 3d": 0.663}}, "gap_eV": {"r²SCAN": 3.062, "HSE06": 4.144, "dielectric-dependent hybrid": 4.42, "that hybrid with spin–orbit coupling": 4.417}, "structure_before_relaxing_A": {"symbols": ["O", "O", "O", "O", "O", "O", "O", "O", "O", "O", "O", "O", "Zr", "Ti", "Ti", "Zr", "Ba", "Ca", "Ba", "Ca"], "cell": [[5.667, 0.0, 0.0], [0.0, 5.667, 0.0], [0.0, 0.0, 8.014]], "positions": [[1.275075, 1.558425, -0.200359], [4.108575, 1.275075, 0.200359], [1.558425, 4.391925, -0.200359], [4.391925, 4.108575, 0.200359], [0.283338, 0.0, 2.0035], [2.550162, 2.8335, 2.0035], [1.275075, 1.558425, 4.207359], [4.108575, 1.275075, 3.806641], [1.558425, 4.391925, 4.207359], [4.391925, 4.108575, 3.806641], [-0.283338, 0.0, 6.0105], [3.116838, 2.8335, 6.0105], [0.0, 0.0, 0.0], [2.8335, 2.8335, 0.0], [0.0, 0.0, 4.007], [2.8335, 2.8335, 4.007], [2.8335, 0.0, 2.0035], [0.0, 2.8335, 2.0035], [2.8335, 0.0, 6.0105], [0.0, 2.8335, 6.0105]]}, "structure_after_relaxing_A": {"symbols": ["O", "O", "O", "O", "O", "O", "O", "O", "O", "O", "O", "O", "Zr", "Ti", "Ti", "Zr", "Ba", "Ca", "Ba", "Ca"], "cell": [[5.667, 0.0, 0.0], [-0.0, 5.667, 0.0], [0.006492, 0.006688, 8.067447]], "positions": [[1.278938, 1.649896, 7.7467], [4.081232, 1.339273, 0.007745], [1.592261, 4.334415, 8.059702], [4.394555, 4.023793, 0.320747], [0.160779, 0.308643, 2.07512], [2.526499, 2.677373, 1.958663], [1.193104, 1.564907, 4.354369], [4.175621, 1.250685, 4.038822], [1.497871, 4.423003, 4.028625], [4.480389, 4.108782, 3.713078], [5.512714, -0.301955, 5.992327], [3.146994, 2.996315, 6.108784], [-0.0, -0.0, 0.0], [2.8335, 2.8335, 0.0], [0.003246, 0.003344, 4.033723], [2.836746, 2.836844, 4.033723], [2.879053, -0.042775, 2.016812], [0.075517, 2.759589, 2.017016], [2.794439, 0.049463, 6.050635], [-0.069025, 2.914099, 6.050431]]}}, {"material": "PbTiO₃", "is_an_ordered_model_of_an_alloy": false, "strains_along_the_cell_vectors_in_the_plane_percent": [1.85, 1.85], "principal_strains_in_the_plane_percent": [1.85, 1.85], "strain_along_the_growth_percent": -1.54, "mean_bonds_A": {"Ti–O": 1.986}, "mean_B_O_B_angles_degrees": {"in the plane": 173.1, "across the plane": 170.8}, "electronic_permittivity_r2scan": 7.63, "share_of_exact_exchange": 0.131, "orbitals_of_the_edges_r2scan": {"valence": {"O 2p": 0.741, "Pb 6s": 0.258}, "conduction": {"Ti 3d": 0.997}}, "gap_eV": {"r²SCAN": 1.735, "HSE06": 2.555, "dielectric-dependent hybrid": 2.369, "that hybrid with spin–orbit coupling": 2.342}, "structure_before_relaxing_A": {"symbols": ["O", "O", "O", "O", "O", "O", "O", "O", "O", "O", "O", "O", "Ti", "Ti", "Ti", "Ti", "Pb", "Pb", "Pb", "Pb"], "cell": [[5.667, 0.0, 0.0], [0.0, 5.667, 0.0], [0.0, 0.0, 7.782872]], "positions": [[1.275075, 1.558425, -0.194564], [4.108575, 1.275075, 0.194564], [1.558425, 4.391925, -0.194564], [4.391925, 4.108575, 0.194564], [0.283361, 0.0, 1.945718], [2.550139, 2.8335, 1.945718], [1.275075, 1.558425, 4.086], [4.108575, 1.275075, 3.696872], [1.558425, 4.391925, 4.086], [4.391925, 4.108575, 3.696872], [-0.283361, 0.0, 5.837154], [3.116861, 2.8335, 5.837154], [0.0, 0.0, 0.0], [2.8335, 2.8335, 0.0], [0.0, 0.0, 3.891436], [2.8335, 2.8335, 3.891436], [2.8335, 0.0, 1.945718], [0.0, 2.8335, 1.945718], [2.8335, 0.0, 5.837154], [0.0, 2.8335, 5.837154]]}, "structure_after_relaxing_A": {"symbols": ["O", "O", "O", "O", "O", "O", "O", "O", "O", "O", "O", "O", "Ti", "Ti", "Ti", "Ti", "Pb", "Pb", "Pb", "Pb"], "cell": [[5.667, 0.0, 0.0], [0.0, 5.667, 0.0], [0.0, 0.0, 7.74793]], "positions": [[1.416387, 1.416998, 7.627047], [4.249887, 1.416502, 0.120883], [1.417113, 4.250498, 7.627047], [4.250613, 4.250002, 0.120883], [0.156548, -0.000513, 1.936983], [2.676952, 2.832987, 1.936983], [1.416387, 1.416998, 3.994848], [4.249887, 1.416502, 3.753082], [1.417113, 4.250498, 3.994848], [4.250613, 4.250002, 3.753082], [5.510452, 0.000513, 5.810948], [2.990048, 2.834013, 5.810948], [0.0, -0.0, 0.0], [2.8335, 2.8335, 0.0], [0.0, -0.0, 3.873965], [2.8335, 2.8335, 3.873965], [2.858558, 0.001567, 1.936983], [-0.025058, 2.835067, 1.936983], [2.808442, -0.001567, 5.810948], [0.025058, 2.831933, 5.810948]]}}], "superlattice": {"thicknesses_A": {"Ba₀.₅Ca₀.₅Zr₀.₅Ti₀.₅O₃": 22.2, "PbTiO₃": 25.2}, "atoms_held": [1, 3, 6, 8, 11, 14, 17, 20, 23, 26, 29, 31, 34, 36, 39, 42, 45, 48, 51, 53, 56, 59, 63, 66, 70, 73, 76, 79, 82, 85, 89, 92, 95, 98, 102, 105, 108, 111, 115, 118], "structure_before_relaxing_A": {"symbols": ["O", "O", "O", "O", "O", "O", "O", "O", "O", "O", "O", "O", "O", "O", "O", "O", "O", "O", "O", "O", "O", "O", "O", "O", "O", "O", "O", "O", "O", "O", "O", "O", "O", "Zr", "Zr", "Zr", "Ti", "Ti", "Ti", "Ti", "Ti", "Zr", "Zr", "Zr", "Ba", "Ba", "Ba", "Ca", "Ca", "Ca", "Ba", "Ba", "Ca", "Ca", "Ca", "O", "O", "O", "O", "O", "O", "O", "O", "O", "O", "O", "O", "O", "O", "O", "O", "O", "O", "O", "O", "O", "O", "O", "O", "O", "O", "O", "O", "O", "O", "O", "O", "O", "O", "O", "O", "O", "O", "O", "Ti", "Ti", "Ti", "Ti", "Ti", "Ti", "Ti", "Ti", "Ti", "Ti", "Ti", "Ti", "Ti", "Pb", "Pb", "Pb", "Pb", "Pb", "Pb", "Pb", "Pb", "Pb", "Pb", "Pb", "Pb", "Pb"], "cell": [[5.667, 0.0, 0.0], [-0.0, 5.667, 0.0], [0.017853, 0.018392, 47.366252]], "positions": [[1.290299, 1.6616, 47.045505], [1.278938, 1.649896, 7.7467], [1.28543, 1.656584, 15.814147], [4.087724, 1.345961, 8.075192], [4.094216, 1.352649, 16.142639], [1.603622, 4.346119, 47.358507], [1.592261, 4.334415, 8.059702], [1.598753, 4.341103, 16.127149], [4.401047, 4.030481, 8.388194], [4.407539, 4.037169, 16.455641], [0.160779, 0.308643, 2.07512], [0.167271, 0.315331, 10.142567], [0.173763, 0.322019, 18.210014], [2.526499, 2.677373, 1.958663], [2.532991, 2.684061, 10.02611], [2.539483, 2.690749, 18.093557], [1.193104, 1.564907, 4.354369], [1.199596, 1.571595, 12.421816], [1.206088, 1.578283, 20.489263], [4.175621, 1.250685, 4.038822], [4.182113, 1.257373, 12.106269], [4.188605, 1.264061, 20.173716], [1.497871, 4.423003, 4.028625], [1.504363, 4.429691, 12.096072], [1.510855, 4.436379, 20.163519], [4.480389, 4.108782, 3.713078], [4.486881, 4.11547, 11.780525], [4.493373, 4.122158, 19.847972], [5.512714, 5.365045, 5.992327], [5.519206, 5.371733, 14.059774], [3.146994, 2.996315, 6.108784], [3.153486, 3.003003, 14.176231], [3.159978, 3.009691, 22.243678], [-0.0, -0.0, 0.0], [0.006492, 0.006688, 8.067447], [0.012984, 0.013376, 16.134894], [2.839992, 2.840188, 8.067447], [2.846484, 2.846876, 16.134894], [0.003246, 0.003344, 4.033723], [0.009738, 0.010032, 12.10117], [0.01623, 0.01672, 20.168617], [2.836746, 2.836844, 4.033723], [2.843238, 2.843532, 12.10117], [2.84973, 2.85022, 20.168617], [2.879053, 5.624225, 2.016812], [2.885545, 5.630913, 10.084259], [2.892037, 5.637601, 18.151706], [0.075517, 2.759589, 2.017016], [0.082009, 2.766277, 10.084463], [0.088501, 2.772965, 18.15191], [2.794439, 0.049463, 6.050635], [2.800931, 0.056151, 14.118082], [5.597975, 2.914099, 6.050431], [5.604467, 2.920787, 14.117878], [5.610959, 2.927475, 22.185325], [1.43424, 1.43539, 24.001579], [1.43424, 1.43539, 31.749509], [1.43424, 1.43539, 39.497439], [4.26774, 1.434894, 24.243345], [4.26774, 1.434894, 31.991275], [4.26774, 1.434894, 39.739205], [4.249887, 1.416502, 0.120883], [1.434966, 4.26889, 24.001579], [1.434966, 4.26889, 31.749509], [1.434966, 4.26889, 39.497439], [4.268466, 4.268394, 24.243345], [4.268466, 4.268394, 31.991275], [4.268466, 4.268394, 39.739205], [4.250613, 4.250002, 0.120883], [0.174401, 0.017879, 26.059445], [0.174401, 0.017879, 33.807375], [0.174401, 0.017879, 41.555305], [2.694805, 2.851379, 26.059445], [2.694805, 2.851379, 33.807375], [2.694805, 2.851379, 41.555305], [1.43424, 1.43539, 28.11731], [1.43424, 1.43539, 35.86524], [1.43424, 1.43539, 43.61317], [4.26774, 1.434894, 27.875544], [4.26774, 1.434894, 35.623474], [4.26774, 1.434894, 43.371404], [1.434966, 4.26889, 28.11731], [1.434966, 4.26889, 35.86524], [1.434966, 4.26889, 43.61317], [4.268466, 4.268394, 27.875544], [4.268466, 4.268394, 35.623474], [4.268466, 4.268394, 43.371404], [5.528305, 0.018905, 22.18548], [5.528305, 0.018905, 29.93341], [5.528305, 0.018905, 37.68134], [5.528305, 0.018905, 45.42927], [3.007901, 2.852405, 29.93341], [3.007901, 2.852405, 37.68134], [3.007901, 2.852405, 45.42927], [0.017853, 0.018392, 24.122462], [0.017853, 0.018392, 31.870392], [0.017853, 0.018392, 39.618322], [2.851353, 2.851892, 24.122462], [2.851353, 2.851892, 31.870392], [2.851353, 2.851892, 39.618322], [2.8335, 2.8335, -0.0], [0.017853, 0.018392, 27.996427], [0.017853, 0.018392, 35.744357], [0.017853, 0.018392, 43.492287], [2.851353, 2.851892, 27.996427], [2.851353, 2.851892, 35.744357], [2.851353, 2.851892, 43.492287], [2.876411, 0.019959, 26.059445], [2.876411, 0.019959, 33.807375], [2.876411, 0.019959, 41.555305], [5.659795, 2.853459, 26.059445], [5.659795, 2.853459, 33.807375], [5.659795, 2.853459, 41.555305], [2.826295, 0.016825, 22.18548], [2.826295, 0.016825, 29.93341], [2.826295, 0.016825, 37.68134], [2.826295, 5.683825, 45.42927], [0.042911, 2.850325, 29.93341], [0.042911, 2.850325, 37.68134], [0.042911, 2.850325, 45.42927]]}, "structure_after_relaxing_A": {"symbols": ["O", "O", "O", "O", "O", "O", "O", "O", "O", "O", "O", "O", "O", "O", "O", "O", "O", "O", "O", "O", "O", "O", "O", "O", "O", "O", "O", "O", "O", "O", "O", "O", "O", "Zr", "Zr", "Zr", "Ti", "Ti", "Ti", "Ti", "Ti", "Zr", "Zr", "Zr", "Ba", "Ba", "Ba", "Ca", "Ca", "Ca", "Ba", "Ba", "Ca", "Ca", "Ca", "O", "O", "O", "O", "O", "O", "O", "O", "O", "O", "O", "O", "O", "O", "O", "O", "O", "O", "O", "O", "O", "O", "O", "O", "O", "O", "O", "O", "O", "O", "O", "O", "O", "O", "O", "O", "O", "O", "O", "Ti", "Ti", "Ti", "Ti", "Ti", "Ti", "Ti", "Ti", "Ti", "Ti", "Ti", "Ti", "Ti", "Pb", "Pb", "Pb", "Pb", "Pb", "Pb", "Pb", "Pb", "Pb", "Pb", "Pb", "Pb", "Pb"], "cell": [[5.667, 0.0, 0.0], [0.0, 5.667, 0.0], [0.017853, 0.018392, 47.366252]], "positions": [[1.356823, 1.613852, 47.286132], [1.278938, 1.649896, 7.7467], [1.28831, 1.65633, 15.824731], [4.087724, 1.345961, 8.075192], [4.102728, 1.358369, 16.179713], [1.662961, 4.382467, 47.317742], [1.592261, 4.334415, 8.059702], [1.614485, 4.354686, 16.094182], [4.401047, 4.030481, 8.388194], [4.412225, 4.03329, 16.451223], [0.174117, 0.243683, 2.128107], [0.167271, 0.315331, 10.142567], [0.190621, 0.276426, 18.213822], [2.505152, 2.737796, 2.010844], [2.532991, 2.684061, 10.02611], [2.514822, 2.748384, 18.092668], [1.183831, 1.572312, 4.376145], [1.199596, 1.571595, 12.421816], [1.190301, 1.640236, 20.402017], [4.183343, 1.262999, 4.023997], [4.182113, 1.257373, 12.106269], [4.209653, 1.316506, 20.125646], [1.506499, 4.433283, 4.099799], [1.504363, 4.429691, 12.096072], [1.576784, 4.53036, 20.280286], [4.480568, 4.102367, 3.766383], [4.486881, 4.11547, 11.780525], [4.536255, 4.138645, 19.854352], [5.494875, 5.370251, 6.011698], [5.519206, 5.371733, 14.059774], [3.155225, 2.990896, 6.129263], [3.153486, 3.003003, 14.176231], [3.16551, 3.0703, 22.203859], [5.665617, 5.567522, 0.07776], [0.006492, 0.006688, 8.067447], [5.670697, 5.655719, 16.137925], [2.839992, 2.840188, 8.067447], [2.824754, 2.845184, 16.130702], [5.656271, 5.620099, 4.065262], [0.009738, 0.010032, 12.10117], [5.664714, 5.62073, 20.164498], [2.812176, 2.819307, 4.072434], [2.843238, 2.843532, 12.10117], [2.809821, 2.804344, 20.162982], [2.863398, 5.600513, 2.045637], [2.885545, 5.630913, 10.084259], [2.881324, 5.626674, 18.16402], [0.012513, 2.638002, 2.094875], [0.082009, 2.766277, 10.084463], [0.026954, 2.683384, 18.164498], [2.795126, 0.048804, 6.066517], [2.800931, 0.056151, 14.118082], [5.587606, 2.902394, 6.073901], [5.604467, 2.920787, 14.117878], [5.523743, 2.50628, 22.168968], [1.40183, 1.574073, 23.874945], [1.43424, 1.43539, 31.749509], [1.433279, 1.517765, 39.496471], [4.283963, 1.527516, 24.126432], [4.26774, 1.434894, 31.991275], [4.269128, 1.493065, 39.703175], [4.14514, 1.389317, 0.140423], [1.438022, 4.354591, 23.97327], [1.434966, 4.26889, 31.749509], [1.441888, 4.354596, 39.507352], [4.280539, 4.341692, 24.251397], [4.268466, 4.268394, 31.991275], [4.276224, 4.326229, 39.706018], [4.401044, 4.028599, 0.395819], [0.167602, 0.17251, 26.03098], [0.174401, 0.017879, 33.807375], [0.156199, 0.152063, 41.539275], [2.714151, 2.951355, 26.027998], [2.694805, 2.851379, 33.807375], [2.726522, 2.966842, 41.548448], [1.433531, 1.526907, 28.093058], [1.43424, 1.43539, 35.86524], [1.440956, 1.523714, 43.584752], [4.276514, 1.519922, 27.894723], [4.26774, 1.434894, 35.623474], [4.289362, 1.52025, 43.393545], [1.447502, 4.36711, 28.060788], [1.434966, 4.26889, 35.86524], [1.451679, 4.360667, 43.561519], [4.263487, 4.354635, 27.875192], [4.268466, 4.268394, 35.623474], [4.261382, 4.34817, 43.368854], [5.501494, 5.675034, 22.140883], [5.548072, 0.105859, 29.922082], [5.528305, 0.018905, 37.68134], [5.554866, 0.112251, 45.371587], [2.991676, 2.94906, 29.922985], [3.007901, 2.852405, 37.68134], [3.028297, 2.988707, 45.429599], [5.645904, 5.515439, 24.056156], [0.017853, 0.018392, 31.870392], [5.665401, 5.542219, 39.60085], [2.837316, 2.705963, 24.079367], [2.851353, 2.851892, 31.870392], [2.865299, 2.70341, 39.613696], [2.817562, 2.74502, 0.078565], [5.673698, 5.530549, 27.967656], [0.017853, 0.018392, 35.744357], [5.660347, 5.517913, 43.457588], [2.856692, 2.686813, 27.983583], [2.851353, 2.851892, 35.744357], [2.858693, 2.684677, 43.504133], [2.813162, 5.392913, 26.061844], [2.876411, 0.019959, 33.807375], [2.81186, 5.399845, 41.52985], [5.680409, 2.571115, 26.013639], [5.659795, 2.853459, 33.807375], [0.031224, 2.578037, 41.543187], [2.771643, 5.523435, 22.223283], [2.83055, 5.476815, 29.937606], [2.826295, 0.016825, 37.68134], [2.787116, 5.422575, 45.35214], [0.032512, 2.639116, 29.931321], [0.042911, 2.850325, 37.68134], [5.645833, 2.592998, 45.425455]]}}, "run_times": ["r²SCAN relaxation of a strained layer in the DFT code, 4 runs (20 atoms): 35 to 107 s each on 16 vCPUs (AMD EPYC, Intel Xeon).", "r²SCAN bands and permittivity of a strained layer in the DFT code, 2 runs (20 atoms): 147 to 243 s each on 16 vCPUs (Intel Xeon).", "r²SCAN, HSE06, dielectric-dependent hybrid and spin–orbit levels of a strained layer in the DFT code, 2 runs (20 atoms): 139 to 257 s each on 16 vCPUs (AMD EPYC, Intel Xeon).", "r²SCAN relaxation of the superlattice (120 atoms): 343 s on 16 vCPUs (AMD EPYC).", "r²SCAN relaxation of the superlattice (120 atoms): 370 s on 16 vCPUs (Intel Xeon)."]}